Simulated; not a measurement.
{"formula": "Hf5Ti5Ge6", "space_group": "Amm2", "property": "electric field gradients and quadrupole couplings", "method": {"name": "r²SCAN", "program": "dft", "known_error": "In our tests on 74 crystals, 83 quadrupole couplings of various elements lay typically 10% from the measured ones, and within 25% four times in five, though small ones can be far off."}, "notes": ["The gradients are for atoms at rest. Vzz is the tensor's principal value of largest size. A coupling is the size of eQVzz/h, for the isotope's tabulated quadrupole moment Q (Stone, IAEA, INDC(NDS)-0833, 2021). A site's number counts its element's sites in the structure's order.", "Spin–orbit coupling is left out, which can move the gradients at and beside Hf. In our tests it moved some heavy elements' by next to nothing, and Bi's in Bi₂Se₃ by over half."], "caution": "Some of these results are doubtful; see the notes after them.", "values": {"sites": {"Hf1": {"Vzz_1e21_V_per_m2": -11.4, "asymmetry": 0.3, "isotope": "177Hf", "quadrupole_coupling_size_MHz": 928, "highest_NQR_line_MHz": 197}, "Hf2": {"Vzz_1e21_V_per_m2": -12.6, "asymmetry": 0.3, "isotope": "177Hf", "quadrupole_coupling_size_MHz": 1024, "highest_NQR_line_MHz": 217}, "Hf3": {"Vzz_1e21_V_per_m2": -12.9, "asymmetry": 0.81, "isotope": "177Hf", "quadrupole_coupling_size_MHz": 1048, "highest_NQR_line_MHz": 209}, "Ti1": {"Vzz_1e21_V_per_m2": -3.39, "asymmetry": 0.11, "Vzz_axis": "along b (towards a neighbouring Ge)", "isotope": "49Ti", "quadrupole_coupling_size_MHz": 20.3, "highest_NQR_line_MHz": 4.34}, "Ti2": {"Vzz_1e21_V_per_m2": -1.11, "asymmetry": 0.69, "Vzz_axis": "along a (towards a neighbouring Ti)", "isotope": "49Ti", "quadrupole_coupling_size_MHz": 6.62, "highest_NQR_line_MHz": 1.35}, "Ge1": {"Vzz_1e21_V_per_m2": 9.41, "asymmetry": 0.14, "isotope": "73Ge", "quadrupole_coupling_size_MHz": 44.6, "highest_NQR_line_MHz": 7.42}, "Ge2": {"Vzz_1e21_V_per_m2": 7.05, "asymmetry": 0.35, "isotope": "73Ge", "quadrupole_coupling_size_MHz": 33.4, "highest_NQR_line_MHz": 5.52}, "Ge3": {"Vzz_1e21_V_per_m2": 7.54, "asymmetry": 0.3, "isotope": "73Ge", "quadrupole_coupling_size_MHz": 35.7, "highest_NQR_line_MHz": 5.91}, "Ge4": {"Vzz_1e21_V_per_m2": 6.69, "asymmetry": 0.38, "isotope": "73Ge", "quadrupole_coupling_size_MHz": 31.7, "highest_NQR_line_MHz": 5.22}}}, "structure": {"cell": {"a": 5.311, "b": 13.361, "c": 7.817}, "sites": [["Hf", "2a", 0, 0, 0], ["Hf", "4d", 0, 0.123, 0.3769], ["Hf", "4e", 0.5, 0.1243, 0.1288], ["Ti", "2b", 0.5, 0, 0.5142], ["Ti", "8f", 0.2503, 0.1673, 0.754], ["Ge", "2a", 0, 0, 0.6487], ["Ge", "2b", 0.5, 0, 0.8547], ["Ge", "4d", 0, 0.1986, 0.0553], ["Ge", "4e", 0.5, 0.1941, 0.4529]], "relaxed_in": "r²SCAN", "starting_structure": "a calculated one from the Alexandria database"}, "ground_state": {"method": "r²SCAN", "program": "dft", "energy_above_hull_meV_per_atom": 2, "magnetic_order": "none"}, "notes_on_the_results": {"notes": ["At Hf1, Hf2, Hf3, Ge1, Ge2, Ge3 and Ge4, a coarser mesh of k-points may change the gradient by up to a quarter, or by 0.04 × 10²¹ V/m² where it is small.", "Where the asymmetry is near 1, Vzz's sign and axis say little."]}, "run_times": {"this_property": ["r²SCAN single point with electric field gradients, 2 runs (16 atoms): 60 s (336 k-points) and 2.1 min (672 k-points) on 16 vCPUs (Intel Xeon)."]}}